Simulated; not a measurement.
{"series": "Decomposition of M(Me-amd)(CO)2 in the gas", "what_changes": "the metal M", "about": "These values are gathered from the members' own records, and the series may have further members that aren't given here. A pair of members is compared in the methods that have both. The methods disagree on it if two put it in opposite orders, each by more than any stated margin, and it's otherwise too close to tell if one is within that margin. Signs are counted likewise. A percentage is null where the mean size is within the margin. Agreement between methods doesn't show that they're right.", "quantities": [{"quantity": "log10 of the forward rate per second of the first step of decomposition, or of a ceiling on it, at 300 °C", "methods_and_checks": ["Single points in Gaussian bases in the DFT code, on PBE0-D3(BJ) structures, for the single steps that a search with the learned potential OrbMol-v2 found likeliest. Saddles have transition-state theory's rates, and bonds that break without one a ceiling, from rejoining at every collision. The rates are for 10 Pa of the vapour in 100 Pa of N2, and are forward ones alone, so less is lost where the products rejoin. Surfaces, chains and routes of several steps aren't counted, and can be far faster. Against 5 measured rates of silanes' and aluminium alkyls' eliminations at high pressure, the rates were off by a mean factor of 18.1 in ωB97M-V, 19.8 in PBE0-D3(BJ) and 86.0 in r²SCAN-D4. As free-energy barriers, in ωB97M-V, 8 differences between them of over 0.2 eV (0.68 on average) were 29% off, and 100% had the right sign. So ωB97M-V missed our pass mark (tenfold, with differences under 50% off and 85% right in sign). No transition metal's rate was checked, nor the slowing at low pressure."], "members": [{"member": "Rh(Me-amd)(CO)2", "note": "In ωB97M-V at 300 °C the fastest is Rh(Me-amd)(CO)2 → Rh(Me-amd)(CO) + CO, which has only a ceiling. It's for single molecules, with no oligomer counted. Its own record has doubts.", "ωB97M-V": 0.4, "PBE0-D3(BJ)": -2.1, "r²SCAN-D4": -3.7, "ωB97M(2)": -1.8, "CCSD(T)": -1.1}, {"member": "Ir(Me-amd)(CO)2", "note": "In ωB97M-V at 300 °C the fastest is Ir(Me-amd)(CO)2 → Ir(Me-amd)(CO) + CO, which has only a ceiling. It's for single molecules, with no oligomer counted. Its own record has doubts.", "ωB97M-V": -5.5, "PBE0-D3(BJ)": -8.2, "r²SCAN-D4": -9.1, "ωB97M(2)": -7.1, "CCSD(T)": -6.2}], "agreement": {"margin": 0.5, "all methods": {"on_each_member's_sign": {"agree": 1, "disagree": 0, "too_close_to_tell": 1}, "on_each_pair's_order": {"agree": 1, "disagree": 0}}, "PBE0-D3(BJ) against ωB97M-V": {"on_each_member's_sign": {"agree": 1, "disagree": 0, "too_close_to_tell": 1}, "on_each_pair's_order": {"agree": 1, "disagree": 0}, "mean_difference": -2.6, "mean_absolute_difference_as_percent_of_the_mean_size": 88.1, "mean_absolute_difference_in_changes_between_members_as_percent_of_their_mean_size": 3.4}, "r²SCAN-D4 against ωB97M-V": {"on_each_member's_sign": {"agree": 1, "disagree": 0, "too_close_to_tell": 1}, "on_each_pair's_order": {"agree": 1, "disagree": 0}, "mean_difference": -3.85, "mean_absolute_difference_as_percent_of_the_mean_size": 130.5, "mean_absolute_difference_in_changes_between_members_as_percent_of_their_mean_size": 8.5}, "ωB97M(2) against ωB97M-V": {"on_each_member's_sign": {"agree": 1, "disagree": 0, "too_close_to_tell": 1}, "on_each_pair's_order": {"agree": 1, "disagree": 0}, "mean_difference": -1.9, "mean_absolute_difference_as_percent_of_the_mean_size": 64.4, "mean_absolute_difference_in_changes_between_members_as_percent_of_their_mean_size": 10.2}, "CCSD(T) against ωB97M-V": {"on_each_member's_sign": {"agree": 1, "disagree": 0, "too_close_to_tell": 1}, "on_each_pair's_order": {"agree": 1, "disagree": 0}, "mean_difference": -1.1, "mean_absolute_difference_as_percent_of_the_mean_size": 37.3, "mean_absolute_difference_in_changes_between_members_as_percent_of_their_mean_size": 13.6}}}]}